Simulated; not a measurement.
{"formula": "Y4Zr2Sn3N3", "space_group": "C2/c", "property": "plasma frequency and Fermi velocity", "method": {"name": "r²SCAN", "program": "The DFT code and BoltzTraP2 26.3.1", "known_error": "In our tests on 28 metals, its plasma frequencies missed the measured ones by 13% in the median and were mostly too high, most of all in the magnets Fe and FeSn, at 1.7 and 2.6 times the measured."}, "notes": ["BoltzTraP2 interpolated the bands from 2566 irreducible k-points. The sums over the Fermi surface are at 300 K, without spin–orbit coupling. The plasma frequency is Drude's, unscreened. All electrons are taken to have one mean free path λ, which isn't calculated. Correlations that make electrons heavier are left out."], "structure": {"cell": {"a": 10.447, "b": 6.047, "c": 15.259, "beta": 103.33}, "sites": [["Y", "8f", 0.1137, 0.0785, 0.0893], ["Y", "8f", 0.2175, 0.0861, 0.4107], ["Zr", "8f", 0.0592, 0.415, 0.9225], ["Sn", "4e", 0, 0.8776, 0.25], ["Sn", "8f", 0.1476, 0.436, 0.2487], ["N", "4c", 0.25, 0.25, 0], ["N", "8f", 0.0797, 0.2601, 0.5]], "relaxed_in": "r²SCAN", "starting_structure": "a calculated one from the Open Quantum Materials Database"}, "values": {"plasma_frequency_eV": 2.33, "rms_fermi_velocity_1e5_m_per_s": 3.61, "resistivity_times_mean_free_path_1e-16_ohm_m2": 36.6, "lowest_plasma_frequency_eV": 1.58, "highest_plasma_frequency_eV": 2.74, "resistivity_times_mean_free_path_along_best_axis_1e-16_ohm_m2": 29.3, "resistivity_times_mean_free_path_along_worst_axis_1e-16_ohm_m2": 60.5}, "ground_state": {"method": "r²SCAN", "program": "dft", "energy_above_hull_meV_per_atom": 124, "magnetic_order": "none"}, "notes_on_the_results": {"notes": ["The plasma frequency is 2.74 eV at 4° from a, 2.50 along b and 1.58 at 4° from the normal to the ab plane, with a root mean square of 2.33. On their own k-mesh, these sums have 0.31 states per eV and atom at the Fermi level.", "The resistivity times λ is 29.3 × 10⁻¹⁶ Ω m² at 4° from a, 31.9 along b and 60.5 at 4° from the normal to the ab plane, with a harmonic mean of 36.6."]}, "run_times": {"this_property": ["r²SCAN single point with band energies, 11 runs (24 atoms, 96 k-points): from 47 s (bands at 50 k-points) to 3.3 min (bands at 856 k-points) on 16 vCPUs (Intel Xeon), summing to 22 min.", "BoltzTraP2, band interpolation and Boltzmann transport, 5 runs (24 atoms): from 3 s (9 bands, 138 irreducible k-points) to 36 s (9 bands, 2,566 irreducible k-points) on 4 vCPUs (AMD EPYC), summing to 53 s.", "Together these used 6.0 vCPU-hours."]}}